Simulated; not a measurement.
{"formula": "AlSnSbO6", "space_group": "P-31c", "property": "electronic permittivity and Born charges", "method": {"name": "HSE06 perturbation theory, with the ions held, on the structure from r²SCAN", "program": "dft", "known_error": "In our tests of HSE06 on 19 crystals without moments, the electronic permittivity was typically 2% from the measured one, and at worst 35% too low."}, "notes": ["The indices and the reflectance, at normal incidence, hold well below the gap and above the vibrations, and the polarisability is by Clausius and Mossotti's relation. A single permittivity is a mean over directions, and the single index and the reflectance follow from the mean electronic permittivity. The principal indices are listed lowest first, and the birefringence is their spread.", "Tensors have x along a and y in the plane of a and b, and a Born tensor is that of the atom at its site's listed position, with a row for each direction of the field.", "The structure's stability wasn't tested in HSE06.", "The values leave out spin–orbit coupling.", "The remaining notes are on the crystal's structure and ground state.", "The gap in r²SCAN is typically 20 to 30% too narrow, by our tests."], "structure": {"cell": {"a": 4.997, "c": 8.867}, "sites": [["Al", "2c", "1/3", "2/3", 0.25], ["Sn", "2b", 0, 0, 0], ["Sb", "2d", "2/3", "1/3", 0.25], ["O", "12i", 0.0113, 0.3521, 0.1323]], "relaxed_in": "r²SCAN", "starting_structure": "a calculated one from the Alexandria database"}, "values": {"electronic_permittivity": 3.78, "refractive_index": 1.94, "principal_refractive_indices": [1.907, 1.962, 1.962], "birefringence": 0.055, "reflectance_below_the_gap": 0.103, "electronic_polarisability_Å3_per_formula_unit": 11.0, "electronic_permittivity_tensor": [[3.85, 0, 0], [0, 3.85, 0], [0, 0, 3.64]], "born_charges_e": [{"site": "Al", "mean": 3.08, "tensor": [[3.35, 0, 0], [0, 3.35, 0], [0, 0, 2.54]]}, {"site": "Sn", "mean": 4.61, "tensor": [[4.48, -0.47, 0], [0.47, 4.48, 0], [0, 0, 4.88]]}, {"site": "Sb", "mean": 4.75, "tensor": [[4.92, 0, 0], [0, 4.92, 0], [0, 0, 4.41]]}, {"site": "O", "mean": -2.07, "tensor": [[-2.2, 0.09, 0.39], [0.09, -2.05, -0.56], [0.46, -0.54, -1.97]]}]}, "ground_state": {"method": "r²SCAN", "program": "dft", "energy_above_hull_meV_per_atom": 42, "magnetic_order": "none"}, "run_times": {"this_property": ["HSE06 single point (18 atoms, 32 k-points): 16 s on 16 vCPUs (Intel Xeon).", "HSE06 DFPT permittivity and Born charges with their ground state (18 atoms, 32 k-points, further k-points of its own for the field's response): 1.7 min on 16 vCPUs (Intel Xeon).", "Together these used 32 vCPU-minutes."]}}